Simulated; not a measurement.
{"formula": "C5H3Cl2NS5", "space_group": "P-1", "property": "relaxed structure and formation energy", "method": {"name": "r²SCAN+rVV10", "program": "dft", "known_error": "On molecular and organic crystals with hydrogen in our tests, none with a Hubbard U, it put 14 formation energies 0.1 eV per atom below their measured enthalpies, and made volumes 5% too small, on average. Its competing phases and elements may have used any of our builds. Put on one zero, their energies agreed within 0.13 meV per atom in nine of ten, but about one magnetic run in fifty ended in another state."}, "notes": ["The hull is built from a list of measured and predicted phases of these elements, in the same method. Most of those were relaxed by a learned potential and then loosely by DFT, which in a few left the potential's cell as it was.", "The cohesive energy is relative to free atoms, and not to free molecules.", "An organic compound can lie far above the hull and still keep, since its bonds change only over high barriers.", "The groups are judged by their atoms' distances, and leave out bonds to metals.", "A label such as C1 counts that element's sites, in the structure's order.", "The formation energy is relative to graphite, H₂ molecules, N₂ molecules, orthorhombic S₈ and Cl₂ molecules.", "Our list of phases has no other structure of this formula, so none was compared.", "In a crystal of molecules, the gap in r²SCAN+rVV10 was typically 35 to 45% narrower than by G₀W₀ in our tests."], "values": {"formation_energy_eV_per_atom": 0.0, "energy_above_hull_meV_per_atom": 241, "cohesive_energy_eV_per_atom": 4.27, "band_gap_eV": 2.69, "gap_is_direct": false, "least_direct_gap_eV": 2.71, "density_g_per_cm3": 1.97, "volume_Å3_per_atom": 16.25, "magnetic_order": "none", "covalent_groups_of_non_metals_per_formula_unit": {"C5H3Cl2NS5": 1}, "dimensions_of_bonding": 0, "is_polar": false, "nearest_neighbours_Å": {"C–H": 1.09, "C–N": 1.37, "C–C": 1.38, "C–Cl": 1.69, "C–S": 1.73, "S–S": 2.05}, "neighbours": {"C1, C3, C9 and C10": "2 C at 1.38 to 1.44 Å (106° apart) and 1 S at 1.73 to 1.74 Å", "C2, C5, C6 and C8": "1 N at 1.37 Å, 1 C at 1.38 Å (N–C–C 110°) and 1 Cl at 1.69 Å", "C4 and C7": "3 H at 1.09 Å and 1 N at 1.45 Å", "H1, H2, H3, H4, H5 and H6": "1 C at 1.09 Å", "N1 and N2": "3 C at 1.37 to 1.45 Å", "S1, S4, S8 and S10": "1 C at 1.73 to 1.74 Å and 1 S at 2.06 to 2.07 Å (C–S–S 103 to 105°)", "S2, S3, S5, S6, S7 and S9": "2 S at 2.05 to 2.07 Å (104 to 106° apart)", "Cl1, Cl2, Cl3 and Cl4": "1 C at 1.69 Å"}, "lowest_mixture_of_other_formulas": [{"formula": "C", "share_of_atoms": 0.312}, {"formula": "NH4Cl", "space_group": "P-43m", "share_of_atoms": 0.281, "formation_energy_eV_per_atom": -0.706, "structure_is_from": "the Materials Project"}, {"formula": "S", "share_of_atoms": 0.234}, {"formula": "S2Cl2", "space_group": "Fdd2", "share_of_atoms": 0.156, "formation_energy_eV_per_atom": -0.269, "structure_is_from": "the Materials Project"}, {"formula": "N2", "space_group": "P4_2/mnm", "share_of_atoms": 0.016, "formation_energy_eV_per_atom": -0.047, "structure_is_from": "the Materials Project"}], "energy_above_that_mixture_meV_per_atom": 241}, "measured": ["The calculation began from the structure of COD 7150254 (doi:10.1039/b508186f).", "Measured: volume 17.06 Å³/atom (298 K, diffraction)."], "structure": {"cell": {"a": 8.634, "b": 8.944, "c": 13.798, "alpha": 79.08, "beta": 87.7, "gamma": 84.01}, "sites": [["C", "2i", 0.0041, 0.321, 0.4689], ["C", "2i", 0.0927, 0.6313, 0.6106], ["C", "2i", 0.0955, 0.7235, 0.4471], ["C", "2i", 0.1027, 0.1366, 0.073], ["C", "2i", 0.2463, 0.6989, 0.4812], ["C", "2i", 0.3269, 0.1814, 0.9508], ["C", "2i", 0.3771, 0.5979, 0.6453], ["C", "2i", 0.3772, 0.1748, 0.1077], ["C", "2i", 0.4839, 0.8044, 0.9441], ["C", "2i", 0.4837, 0.1989, 0.9543], ["H", "2i", 0.0335, 0.1556, 0.007], ["H", "2i", 0.0564, 0.2158, 0.1205], ["H", "2i", 0.0991, 0.0192, 0.1128], ["H", "2i", 0.3728, 0.4802, 0.6842], ["H", "2i", 0.3741, 0.6742, 0.6985], ["H", "2i", 0.4837, 0.6066, 0.601], ["N", "2i", 0.245, 0.6408, 0.5805], ["N", "2i", 0.2623, 0.1644, 0.0441], ["S", "2i", 0.042, 0.7952, 0.3259], ["S", "2i", 0.0602, 0.9865, 0.6684], ["S", "2i", 0.1639, 0.5563, 0.0813], ["S", "2i", 0.205, 0.3224, 0.4652], ["S", "2i", 0.2716, 0.5604, 0.9456], ["S", "2i", 0.2868, 0.0939, 0.4787], ["S", "2i", 0.2904, 0.0118, 0.6289], ["S", "2i", 0.3064, 0.7881, 0.894], ["S", "2i", 0.3395, 0.5651, 0.1772], ["S", "2i", 0.3875, 0.7908, 0.1461], ["Cl", "2i", 0.0472, 0.5734, 0.7312], ["Cl", "2i", 0.2191, 0.1865, 0.8501], ["Cl", "2i", 0.3376, 0.1626, 0.2301], ["Cl", "2i", 0.4138, 0.7321, 0.4164]], "relaxed_in": "r²SCAN+rVV10", "before_relaxation": {"source": "a measured one from the Crystallography Open Database", "space_group": "P-1", "cell": {"a": 8.78, "b": 9.148, "c": 13.906, "alpha": 79.21, "beta": 87.89, "gamma": 84.47}, "sites": [["C", "2i", 0.0071, 0.318, 0.4735], ["C", "2i", 0.0879, 0.6331, 0.6036], ["C", "2i", 0.0879, 0.7307, 0.4437], ["C", "2i", 0.1161, 0.1388, 0.0741], ["C", "2i", 0.2355, 0.707, 0.4757], ["C", "2i", 0.3391, 0.1803, 0.9541], ["C", "2i", 0.372, 0.6006, 0.6359], ["C", "2i", 0.3891, 0.1776, 0.1073], ["C", "2i", 0.4763, 0.8011, 0.943], ["C", "2i", 0.4911, 0.2, 0.9565], ["H", "2i", 0.0571, 0.1462, 0.0163], ["H", "2i", 0.0742, 0.2123, 0.1112], ["H", "2i", 0.1129, 0.0408, 0.1133], ["H", "2i", 0.3614, 0.5044, 0.676], ["H", "2i", 0.3802, 0.6728, 0.6769], ["H", "2i", 0.4624, 0.5953, 0.5952], ["N", "2i", 0.2371, 0.6452, 0.5737], ["N", "2i", 0.2756, 0.1649, 0.0458], ["S", "2i", 0.0336, 0.8054, 0.3242], ["S", "2i", 0.065, 0.9854, 0.6642], ["S", "2i", 0.1665, 0.557, 0.0805], ["S", "2i", 0.2049, 0.3211, 0.4691], ["S", "2i", 0.2715, 0.5597, 0.9466], ["S", "2i", 0.2829, 0.1003, 0.4782], ["S", "2i", 0.2894, 0.0152, 0.6254], ["S", "2i", 0.3017, 0.781, 0.8942], ["S", "2i", 0.3393, 0.5693, 0.1737], ["S", "2i", 0.3829, 0.7899, 0.1432], ["Cl", "2i", 0.0447, 0.5684, 0.7232], ["Cl", "2i", 0.2308, 0.1802, 0.8548], ["Cl", "2i", 0.3526, 0.1656, 0.2297], ["Cl", "2i", 0.3997, 0.7442, 0.412]]}}, "notes_on_the_results": {"notes": ["DFT reaches this structure both by itself and after a learned potential has taken the relaxation's first steps. No distortion of lower symmetry was looked for, except any that an order of spins or orbitals brings, so the crystal may be unstable against one.", "The strongest bonds, judged by their lengths, form separate C₅H₃NS₅Cl₂ groups, and the shortest contact between those is H–H at 2.83 Å. Between atoms other than H it is S–Cl at 3.21 Å.", "No moments survive from a start with parallel spins.", "The band gap is indirect, from Γ to the zone-boundary point k = (0, 0.5, 0). The least direct gap lies at a point near k = (−0.17, 0.4, 0.18). Here k is in the reciprocal axes of the conventional cell."]}, "run_times": {"relaxation_and_ground_state": ["The learned potential PET-MAD, first guess at the structure, which DFT may not use (64 atoms): 26 s on 4 vCPUs (Intel Xeon).", "r²SCAN+rVV10 single point, 2 runs (64 atoms, 12 k-points, spin-polarised): 26 to 42 s each on 16 vCPUs (Intel Xeon).", "r²SCAN+rVV10 relaxation, 3 runs (64 atoms): from 44 s (48 k-points, 2 steps) to 86 s (12 k-points, 12 steps) on 16 vCPUs (Intel Xeon), summing to 3.0 min.", "r²SCAN+rVV10 single point with band energies, 2 runs (64 atoms, 12 k-points): 47 s (bands at 61 k-points) and 56 s (bands at 75 k-points) on 16 vCPUs (Intel Xeon).", "Together these used 96 vCPU-minutes."]}}